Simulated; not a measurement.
{"formula": "CeNpPO", "space_group": "Cmc2_1", "property": "band gap", "method": {"name": "HSE06, without phonons or spin–orbit coupling", "program": "dft", "known_error": "In our tests HSE06 left no gap in two magnets that are measured to have one of about 1 eV or more."}, "notes": ["The calculation keeps the crystal's symmetry, so it could miss a gap that needs orbitals or charges to order, or atoms to pair.", "The remaining notes are on the crystal's structure and ground state.", "The crystal's relaxation began in space group Pmc2_1 with 8 atoms in the primitive cell, and didn't keep that symmetry.", "r²SCAN leaves the 4f electron of trivalent Ce at the Fermi level, which can make an insulator a metal. A partly filled 4f shell has several states in r²SCAN, and a calculation can end in one that is up to 0.1 eV per atom above the lowest.", "A partly filled 5f shell has several states in r²SCAN, and a calculation can end in one that is up to 0.1 eV per atom above the lowest, with another gap and another ranking of the magnetic orders. In our tests, r²SCAN's volumes for metals with moments on uranium, plutonium or americium ran from 6% too small to 15% too large. An order of the 5f electrons can distort a crystal far more here than it really does: in our tests it strained a cubic one by 3.5%.", "The ground state's moments on neptunium are the spins alone, without the orbital moments that spin–orbit coupling brings. The real moments on neptunium, and their order, may be quite different, and in many such metals they vanish.", "DFT can miss strong correlation in the 5f bands of neptunium, so the real states at the Fermi level may be quite different.", "r²SCAN+rVV10 can give a metal moments that are too large, or that the real one lacks, and can choose the wrong order."], "caution": "The crystal's structure or ground state is in some doubt; see the notes after the results.", "structure": {"cell": {"a": 4, "b": 15.294, "c": 5.971}, "sites": [["Ce", "4a", 0, 0.173, 0], ["Np", "4a", 0, 0.4414, 0.0556], ["P", "4a", 0, 0.1844, 0.4997], ["O", "4a", 0, 0.4161, 0.428]], "relaxed_in": "r²SCAN+rVV10", "starting_structure": "a calculated one from the Open Quantum Materials Database"}, "values": {"band_gap_eV": 0.0}, "ground_state": {"method": "r²SCAN+rVV10", "program": "dft", "energy_above_hull_meV_per_atom": 162, "band_gap_eV": 0.0, "band_gap_with_spin_orbit_eV": 0.0, "magnetic_order": "ferromagnetic", "kind_of_order_is_decided_in_this_method": false}, "notes_on_the_results": {"notes": ["It isn't counted as a half-metal in HSE06: the minority spin has a gap of 1.79 eV, but the Fermi level lies at or beyond its upper edge.", "The remaining notes are on the crystal's structure and ground state.", "The magnetic order is undecided, since the lowest states are too close to rank with confidence."]}, "run_times": {"this_property": ["HSE06 single point with band energies, 2 runs (8 atoms, 84 k-points, bands at 11 k-points, spin-polarised): 92 min to 1.7 h each on 16 vCPUs (Intel Xeon).", "PBEsol+U single point, with its SCF unconverged, 2 runs (8 atoms, 16 k-points, spin-polarised): 5.9 to 6.0 min each on 4 vCPUs (Intel Xeon).", "PBEsol+U single point, 3 runs (8 atoms, 16 k-points, spin-polarised): 94 s to 7.6 min each on 4 vCPUs (Intel Xeon), summing to 12 min.", "PBEsol+U search for the lowest filling of the orbitals (8 atoms, 16 k-points, spin-polarised, light settings): 2.1 min on 4 vCPUs (Intel Xeon).", "Together these used 54 vCPU-hours."]}}